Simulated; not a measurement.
{"material": "ZrZn on InGaP₂(001)", "family": "metallic compounds on III–V and II–VI semiconductors", "design": {"semiconductor": "InGaP2", "face": "(001)", "contact": "ZrZn"}, "name": "ZrZn on InGaP₂(001)", "semiconductor": "InGaP2", "semiconductor_face": "(001)", "contact": "ZrZn", "contact_structure": "relaxed from COD 1540230", "contact_space_group": "Pm-3m", "spin": "none, so any magnetic order is left out", "terminating_element": null, "segregated_element": null, "method": "Periodic cells of alternating semiconductor and contact, each with two interfaces and its own orientation of the contact, which takes the strain. The learned potential PET-MAD chose each cell's endings and arrangement. Our DFT code then relaxed all but the semiconductor's middle in r²SCAN (PAW, 480 eV). A barrier joins r²SCAN's Fermi level to the bulk's HSE06 band edges through the electrostatic potential in that middle, with spin–orbit coupling in the valence edge. It and the interface energy are means of the cell's two interfaces. The interface energy is against the bulk semiconductor and the strained contact, whose strain energy is the learned potential's, at the chemical potentials given, which are in the middle of any range that is left free, and against the pure element for any added atoms. That with no reservoir has each cell at the potentials that favour it least, of those that the two crystals allow with the difference between the two mixed elements held as given. A relaxation has settled once its forces are under 0.12 eV/Å and the next step promises under 0.03 eV, or once they are under 0.35 eV/Å and two steps have gained under 0.03 eV.", "check_against_measurements": {"summary": "This method failed its comparison with measurements on such contacts. Against 47 published barriers of cleanly laid contacts on III–V crystals, nearly all pure metals and two on an antimony-covered face, it was 0.30 eV off (root mean square), and 0.19 eV too low on average. The difference between two contacts on one crystal was 0.22 eV off, which is worse than the 0.17 eV of predicting none, though the difference between two semiconductors under one metal did beat that. These compounds, the ordered alloys and interface energies are unchecked. So these values are this method's, and aren't known to be a real contact's.", "properties": {}}, "notes": ["every interface is clean and at 0 K; the search lets the outer 3 to 4 Å of each crystal mix, which for a reactive metal can take up most or all of the contact, as that may be only 11 Å thick", "the search is short and can miss the lowest arrangement, and the barriers have no image lowering or band bending", "the k-mesh is shifted to leave out the zone's centre, so states at a band's very edge aren't sampled; a negative barrier means that the Fermi level lies in the band, and its size is rough", "VASP supplied the band edges' small steps from the k-mesh to the true extrema, and the spin–orbit shift", "the two mixed elements' chemical potentials differ as the energies of formation of InP and GaP do, or as nearly as the contact allows", "InGaP₂ is an ordered crystal, which stands for the alloy with equal parts"], "caution": "Some of these results are doubtful; see the notes after them.", "electron_barrier_eV": 0.9, "hole_barrier_eV": 0.84, "hse06_band_gap_eV": 1.73, "interface_energy_J_per_m2": -0.52, "interface_energy_with_no_reservoir_J_per_m2": -0.12, "values_are": "means over the cells", "cells_without_a_result": 0, "barrier_standard_error_eV": 0.07, "barrier_standard_error_is": "from the difference between a cell's two interfaces", "chemical_potentials_against_the_elements_eV": {"In": -0.35, "Ga": -0.64, "P": -0.35, "Zr": -0.33, "Zn": -0.33}, "cells": [{"contact_face": "(110)", "contact_strains_percent": [4.3, -1.7], "area_angstrom2": 96.1, "formula": "Ga24In24P54Zn29Zr35", "electron_barrier_eV": 0.95, "hole_barrier_eV": 0.78, "interface_energy_J_per_m2": -0.67, "k_mesh": [4, 2, 1], "largest_force_eV_per_angstrom": 0.085, "relaxation_settled": true, "thickest_mixed_layer_angstrom": 4.2, "contact_atoms": 64, "contact_atoms_over_3.6_angstrom_from_the_semiconductors": 22, "structure_from_the_learned_potential": {"lattice_angstrom": [[8.004, 0.0, 0.0], [0.0, 12.006, 0.0], [-1.186, 1.919, 36.463]], "species": ["Zn", "Zn", "Zn", "Zn", "Zn", "Zn", "Zr", "Zr", "Zr", "Zr", "Zr", "Zr", "P", "P", "P", "P", "Zr", "Zr", "P", "Zr", "P", "Zr", "Zn", "Zr", "Zn", "Zr", "P", "In", "In", "In", "In", "In", "In", "P", "P", "P", "P", "P", "P", "Ga", "Ga", "Ga", "Ga", "Ga", "Ga", "P", "P", "P", "P", "P", "P", "In", "In", "In", "In", "In", "In", "P", "P", "P", "P", "P", "P", "Ga", "Ga", "Ga", "Ga", "Ga", "Ga", "P", "P", "P", "P", "P", "P", "In", "In", "In", "In", "In", "In", "P", "P", "P", "P", "P", "P", "Ga", "Ga", "Ga", "Ga", "Ga", "Ga", "P", "P", "P", "P", "P", "P", "In", "In", "In", "In", "In", "In", "P", "P", "P", "P", "P", "P", "Ga", "Ga", "Ga", "Zn", "Ga", "Zn", "Ga", "Ga", "Zr", "P", "Zr", "Zr", "Zn", "Zr", "Zr", "P", "P", "P", "Zr", "Zr", "Zr", "Zr", "Zr", "Zn", "P", "Zn", "Zr", "Zn", "Zn", "Zn", "Zn", "Zn", "Zn", "Zn", "Zn", "Zn", "Zn", "Zr", "Zr", "Zr", "Zr", "Zr", "Zr", "Zn", "Zn", "Zn", "Zn", "Zn", "Zn", "Zr", "Zr", "Zr", "Zr", "Zr", "Zr"], "cartesian_positions_angstrom": [[2.415, 11.394, -15.309], [5.449, 9.184, -15.15], [7.252, 1.268, -15.512], [2.185, 5.075, -15.148], [-0.311, 7.373, -15.082], [4.551, 3.197, -15.167], [4.844, 6.25, -15.073], [-0.699, 4.41, -15.417], [1.742, 2.07, -14.741], [0.015, 10.3, -14.721], [2.766, 8.621, -14.504], [5.051, 11.861, -14.45], [3.861, 1.76, -13.211], [7.814, 0.499, -13.34], [3.853, 6.805, -12.723], [4.265, 10.204, -12.664], [1.145, 6.652, -12.715], [3.273, 4.104, -12.415], [0.777, 4.062, -13.277], [6.124, 8.44, -12.585], [0.915, 9.214, -12.401], [6.365, 2.595, -12.934], [6.381, 5.52, -12.766], [2.175, 11.622, -12.499], [6.288, 11.744, -11.624], [3.191, 8.647, -11.022], [5.513, 4.062, -11.009], [2.064, 2.119, -10.085], [6.166, 6.451, -9.984], [6.11, 9.754, -9.843], [1.713, 10.985, -9.697], [2.049, 5.66, -9.918], [6.04, 1.759, -9.801], [3.89, 9.917, -8.488], [0.086, 2.023, -8.34], [4.084, 6.074, -8.408], [3.978, 1.963, -8.355], [0.063, 6.005, -8.334], [7.964, 10.037, -8.172], [-0.059, 0.079, -6.946], [-0.008, 4.006, -7.028], [0.084, 7.966, -6.979], [3.947, 11.995, -7.071], [4.043, 4.007, -7.082], [3.992, 7.988, -7.036], [5.926, -0.002, -5.708], [6.007, 4.004, -5.717], [6.024, 8.008, -5.734], [1.98, 11.996, -5.706], [2.028, 4.008, -5.743], [2.049, 8.003, -5.679], [6.003, 10.005, -4.164], [6.003, 2.001, -4.164], [6.003, 6.003, -4.164], [2.001, 10.005, -4.164], [2.001, 2.001, -4.164], [2.001, 6.003, -4.164], [8.004, 10.005, -2.616], [0.0, 2.001, -2.616], [0.0, 6.003, -2.616], [4.002, 10.005, -2.616], [4.002, 2.001, -2.616], [4.002, 6.003, -2.616], [0.0, 0.0, -1.308], [0.0, 4.002, -1.308], [0.0, 8.004, -1.308], [4.002, 12.006, -1.308], [4.002, 4.002, -1.308], [4.002, 8.004, -1.308], [6.003, 0.0, 0.0], [6.003, 4.002, 0.0], [6.003, 8.004, 0.0], [2.001, 12.006, 0.0], [2.001, 4.002, 0.0], [2.001, 8.004, 0.0], [6.003, 10.005, 1.549], [6.003, 2.001, 1.549], [6.003, 6.003, 1.549], [2.001, 10.005, 1.549], [2.001, 2.001, 1.549], [2.001, 6.003, 1.549], [8.004, 10.005, 3.098], [0.0, 2.001, 3.098], [0.0, 6.003, 3.098], [4.002, 10.005, 3.098], [4.002, 2.001, 3.098], [4.002, 6.003, 3.098], [0.0, 0.0, 4.406], [0.0, 4.002, 4.406], [0.0, 8.004, 4.406], [4.002, 12.006, 4.406], [4.002, 4.002, 4.406], [4.002, 8.004, 4.406], [6.011, -0.045, 5.732], [5.968, 4.025, 5.72], [6.001, 7.946, 5.71], [2.014, 12.025, 5.655], [2.016, 4.01, 5.768], [2.002, 8.053, 5.697], [5.964, 2.017, 7.236], [5.752, 5.991, 7.328], [1.91, 6.096, 7.264], [1.995, 10.084, 7.24], [2.108, 1.938, 7.284], [6.174, 9.908, 7.283], [7.852, 5.827, 8.717], [0.0, 1.72, 8.657], [4.082, 10.124, 8.617], [0.158, 9.79, 8.959], [3.799, 6.2, 9.06], [4.036, 2.18, 9.025], [0.334, 3.758, 9.73], [4.711, 11.999, 9.847], [7.471, 11.836, 10.027], [2.835, 4.218, 10.088], [0.012, 7.202, 10.636], [3.558, 8.472, 10.143], [6.195, 3.946, 11.029], [3.053, 11.203, 11.659], [4.814, 6.26, 11.597], [6.103, 8.742, 11.736], [0.645, 9.608, 11.741], [3.809, 1.971, 11.82], [0.817, 0.44, 12.24], [0.703, 3.474, 12.454], [5.878, 11.378, 12.349], [7.243, 5.676, 12.676], [3.14, 4.411, 12.584], [6.279, 2.029, 12.635], [3.755, 8.84, 12.96], [1.776, 6.409, 13.556], [5.292, 4.017, 14.13], [6.895, 7.919, 14.151], [2.519, 11.527, 14.362], [7.708, 10.86, 14.373], [1.443, 8.956, 14.328], [2.602, 2.615, 14.541], [7.818, 1.687, 14.737], [4.919, 1.086, 14.559], [7.814, 4.869, 14.868], [4.484, 6.63, 14.47], [5.136, 10.296, 14.935], [1.33, 0.814, 16.828], [0.869, 6.832, 16.464], [6.414, 3.2, 16.704], [3.609, 11.101, 16.895], [6.216, 8.908, 16.774], [3.537, 5.198, 16.352], [6.399, -0.004, 16.852], [6.188, 6.09, 16.829], [3.866, 2.066, 16.936], [0.861, 9.979, 16.796], [3.382, 8.292, 16.277], [1.223, 3.838, 16.869], [7.94, 11.044, 19.369], [7.662, 4.959, 19.047], [5.145, 1.151, 19.423], [2.451, 9.177, 19.028], [4.753, 7.388, 18.766], [2.345, 3.07, 19.485], [5.215, 10.148, 19.031], [4.816, 4.233, 18.907], [2.554, 0.075, 19.201], [7.763, 8.114, 19.045], [2.265, 6.141, 18.914], [7.73, 2.016, 18.897]]}, "structure_relaxed_in_r2scan": {"lattice_angstrom": [[8.004, 0.0, 0.0], [0.0, 12.006, 0.0], [-1.25, 1.852, 36.465]], "species": ["Zn", "Zn", "Zn", "Zn", "Zn", "Zn", "Zr", "Zr", "Zr", "Zr", "Zr", "Zr", "P", "P", "P", "P", "Zr", "Zr", "P", "Zr", "P", "Zr", "Zn", "Zr", "Zn", "Zr", "P", "In", "In", "In", "In", "In", "In", "P", "P", "P", "P", "P", "P", "Ga", "Ga", "Ga", "Ga", "Ga", "Ga", "P", "P", "P", "P", "P", "P", "In", "In", "In", "In", "In", "In", "P", "P", "P", "P", "P", "P", "Ga", "Ga", "Ga", "Ga", "Ga", "Ga", "P", "P", "P", "P", "P", "P", "In", "In", "In", "In", "In", "In", "P", "P", "P", "P", "P", "P", "Ga", "Ga", "Ga", "Ga", "Ga", "Ga", "P", "P", "P", "P", "P", "P", "In", "In", "In", "In", "In", "In", "P", "P", "P", "P", "P", "P", "Ga", "Ga", "Ga", "Zn", "Ga", "Zn", "Ga", "Ga", "Zr", "P", "Zr", "Zr", "Zn", "Zr", "Zr", "P", "P", "P", "Zr", "Zr", "Zr", "Zr", "Zr", "Zn", "P", "Zn", "Zr", "Zn", "Zn", "Zn", "Zn", "Zn", "Zn", "Zn", "Zn", "Zn", "Zn", "Zr", "Zr", "Zr", "Zr", "Zr", "Zr", "Zn", "Zn", "Zn", "Zn", "Zn", "Zn", "Zr", "Zr", "Zr", "Zr", "Zr", "Zr"], "cartesian_positions_angstrom": [[2.469, 11.413, -15.356], [5.543, 9.135, -15.174], [7.306, 1.225, -15.535], [2.224, 4.89, -15.189], [-0.365, 7.35, -15.099], [4.575, 3.152, -15.172], [4.797, 6.263, -15.084], [-0.676, 4.438, -15.444], [1.758, 2.03, -14.703], [0.08, 10.266, -14.727], [2.86, 8.763, -14.403], [5.135, 11.784, -14.385], [3.904, 1.733, -13.247], [7.78, 0.421, -13.376], [3.884, 6.804, -12.719], [4.266, 10.221, -12.542], [1.255, 6.613, -12.762], [3.254, 4.023, -12.382], [0.787, 4.04, -13.301], [6.12, 8.434, -12.566], [0.906, 9.157, -12.428], [6.4, 2.547, -12.924], [6.438, 5.521, -12.808], [2.162, 11.647, -12.501], [6.254, 11.749, -11.615], [3.2, 8.608, -10.958], [5.531, 4.063, -11.038], [2.046, 2.152, -10.088], [6.15, 6.451, -10.029], [6.106, 9.737, -9.84], [1.712, 11.02, -9.692], [1.988, 5.637, -9.974], [6.02, 1.75, -9.814], [3.885, 9.946, -8.479], [0.072, 2.009, -8.355], [4.047, 6.091, -8.462], [3.968, 1.974, -8.353], [0.043, 6.004, -8.351], [7.972, 10.019, -8.177], [-0.067, 0.063, -6.955], [-0.016, 4.005, -7.039], [0.064, 7.949, -6.981], [3.941, 12.012, -7.059], [4.038, 4.027, -7.1], [3.97, 7.986, -7.051], [5.924, -0.001, -5.709], [6.0, 4.007, -5.725], [6.002, 8.008, -5.741], [1.97, 11.998, -5.707], [2.023, 4.014, -5.754], [2.031, 8.003, -5.683], [6.003, 10.005, -4.164], [6.003, 2.001, -4.164], [6.003, 6.003, -4.164], [2.001, 10.005, -4.164], [2.001, 2.001, -4.164], [2.001, 6.003, -4.164], [8.004, 10.005, -2.616], [0.0, 2.001, -2.616], [0.0, 6.003, -2.616], [4.002, 10.005, -2.616], [4.002, 2.001, -2.616], [4.002, 6.003, -2.616], [0.0, 0.0, -1.308], [0.0, 4.002, -1.308], [0.0, 8.004, -1.308], [4.002, 12.006, -1.308], [4.002, 4.002, -1.308], [4.002, 8.004, -1.308], [6.003, 0.0, 0.0], [6.003, 4.002, 0.0], [6.003, 8.004, 0.0], [2.001, 12.006, 0.0], [2.001, 4.002, 0.0], [2.001, 8.004, 0.0], [6.003, 10.005, 1.549], [6.003, 2.001, 1.549], [6.003, 6.003, 1.549], [2.001, 10.005, 1.549], [2.001, 2.001, 1.549], [2.001, 6.003, 1.549], [8.004, 10.005, 3.098], [0.0, 2.001, 3.098], [0.0, 6.003, 3.098], [4.002, 10.005, 3.098], [4.002, 2.001, 3.098], [4.002, 6.003, 3.098], [0.0, 0.0, 4.406], [0.0, 4.002, 4.406], [0.0, 8.004, 4.406], [4.002, 12.006, 4.406], [4.002, 4.002, 4.406], [4.002, 8.004, 4.406], [6.002, -0.06, 5.75], [5.968, 4.024, 5.723], [5.994, 7.937, 5.722], [2.014, 12.032, 5.654], [2.013, 4.01, 5.771], [2.0, 8.067, 5.701], [5.97, 2.013, 7.239], [5.759, 5.978, 7.355], [1.901, 6.1, 7.26], [2.004, 10.102, 7.246], [2.114, 1.934, 7.287], [6.133, 9.882, 7.324], [7.866, 5.847, 8.742], [0.012, 1.744, 8.662], [4.032, 10.048, 8.697], [0.148, 9.819, 8.946], [3.776, 6.158, 9.051], [4.038, 2.148, 9.013], [0.348, 3.764, 9.762], [4.736, 11.985, 9.812], [7.473, 11.86, 10.004], [2.856, 4.218, 10.118], [-0.026, 7.197, 10.696], [3.29, 8.367, 10.196], [6.205, 3.94, 11.037], [3.088, 11.246, 11.654], [4.84, 6.291, 11.565], [6.078, 8.757, 11.667], [0.643, 9.631, 11.744], [3.785, 1.988, 11.835], [0.798, 0.464, 12.225], [0.722, 3.529, 12.524], [5.885, 11.365, 12.35], [7.22, 5.692, 12.673], [3.168, 4.462, 12.585], [6.31, 2.02, 12.632], [3.762, 8.869, 12.929], [1.739, 6.578, 13.179], [5.362, 4.024, 14.093], [6.865, 7.96, 14.111], [2.528, 11.537, 14.347], [7.703, 10.875, 14.35], [1.454, 8.983, 14.337], [2.628, 2.649, 14.538], [7.824, 1.737, 14.772], [4.905, 1.103, 14.528], [7.868, 5.009, 14.86], [4.454, 6.605, 14.432], [5.147, 10.286, 14.915], [1.397, 0.777, 16.799], [0.893, 6.839, 16.439], [6.441, 3.26, 16.727], [3.601, 11.102, 16.874], [6.24, 8.873, 16.76], [3.61, 5.167, 16.316], [6.396, 0.01, 16.787], [6.205, 6.121, 16.865], [3.903, 2.107, 16.914], [0.841, 9.959, 16.784], [3.41, 8.318, 16.229], [1.265, 3.873, 16.832], [8.045, 11.048, 19.362], [7.706, 4.935, 19.073], [5.185, 1.138, 19.43], [2.563, 9.227, 18.96], [4.773, 7.474, 18.776], [2.322, 3.084, 19.509], [5.34, 10.209, 18.969], [4.816, 4.209, 18.93], [2.648, 0.09, 19.208], [7.864, 8.135, 19.12], [2.333, 6.135, 18.884], [7.756, 1.965, 18.82]]}}, {"contact_face": "(111)", "contact_strains_percent": [2.2, -1.7], "area_angstrom2": 96.1, "formula": "Ga24In24P55Zn29Zr37", "electron_barrier_eV": 0.97, "hole_barrier_eV": 0.76, "interface_energy_J_per_m2": -0.47, "depth_of_the_deepest_atom_whose_bonding_differs_from_the_bulks_angstrom": 4.1, "k_mesh": [4, 2, 1], "largest_force_eV_per_angstrom": 0.21, "relaxation_settled": true, "thickest_mixed_layer_angstrom": 2.3, "contact_atoms": 66, "contact_atoms_over_3.6_angstrom_from_the_semiconductors": 31, "structure_from_the_learned_potential": {"lattice_angstrom": [[-8.004, 0.0, 0.0], [-4.002, -12.006, 0.0], [-1.885, -2.382, 37.13]], "species": ["Zn", "Zn", "Zn", "Zn", "Zn", "Zr", "Zr", "Zr", "Zr", "Zn", "Zn", "P", "Zr", "Zn", "Zn", "Zr", "Zr", "Zr", "Zr", "Zr", "P", "P", "P", "P", "P", "P", "In", "In", "In", "In", "In", "In", "P", "P", "P", "P", "P", "P", "Ga", "Ga", "Ga", "Ga", "Ga", "Ga", "P", "P", "P", "P", "P", "P", "In", "In", "In", "In", "In", "In", "P", "P", "P", "P", "P", "P", "Ga", "Ga", "Ga", "Ga", "Ga", "Ga", "P", "P", "P", "P", "P", "P", "In", "In", "In", "In", "In", "In", "P", "P", "P", "P", "P", "P", "Ga", "Ga", "Ga", "Ga", "Ga", "Ga", "P", "P", "P", "P", "P", "P", "In", "In", "In", "In", "In", "In", "P", "P", "P", "P", "P", "Ga", "Ga", "Ga", "Ga", "Ga", "P", "Ga", "Zr", "Zr", "Zr", "P", "Zr", "P", "P", "Zr", "P", "P", "Zr", "Zr", "P", "Zn", "Zn", "Zn", "Zn", "Zn", "Zr", "Zr", "Zr", "Zr", "Zr", "Zn", "Zn", "Zn", "Zn", "Zn", "Zr", "Zr", "Zr", "Zr", "Zr", "Zn", "Zn", "Zn", "Zn", "Zn", "Zr", "Zr", "Zr", "Zr", "Zr", "Zn", "Zn", "Zn", "Zn", "Zn", "Zr", "Zr", "Zr", "Zr", "Zr"], "cartesian_positions_angstrom": [[-5.566, -6.097, -15.636], [-5.728, -1.155, -15.681], [-9.598, -8.593, -15.698], [-1.398, -3.582, -15.613], [-6.0, -11.209, -15.711], [-11.269, -10.842, -15.016], [-6.865, -8.498, -14.873], [-2.719, -6.179, -14.789], [-6.577, -3.616, -14.521], [-0.6, -1.388, -14.381], [-8.454, -10.924, -14.422], [-3.915, -3.951, -13.987], [-3.412, -1.473, -14.105], [-7.989, -6.135, -13.678], [-4.148, -8.478, -13.864], [-5.091, -5.944, -12.716], [-5.939, -10.821, -12.792], [-9.246, -8.947, -12.686], [-6.562, -0.636, -12.663], [-1.598, -3.834, -12.59], [-3.477, -10.261, -12.346], [-6.732, -8.092, -12.198], [-7.068, -4.194, -12.028], [-2.484, -6.616, -12.171], [-1.428, -1.294, -12.135], [-8.299, -11.623, -12.146], [-6.121, -1.814, -9.98], [-6.106, -5.946, -9.959], [-5.963, -10.2, -9.955], [-2.055, -5.422, -9.873], [-9.904, -9.664, -9.895], [-2.01, -2.464, -9.791], [-8.066, -6.019, -8.374], [-4.085, -2.003, -8.39], [-3.95, -9.979, -8.361], [-4.044, -5.972, -8.365], [-8.026, -2.015, -8.288], [-7.926, -10.028, -8.299], [-7.979, -8.023, -7.023], [-8.009, -4.018, -7.003], [-3.979, -7.989, -7.039], [-4.056, -3.988, -7.028], [-7.989, -12.023, -7.022], [0.015, 0.022, -7.024], [-9.987, -8.0, -5.722], [-2.031, -4.006, -5.726], [-5.977, -7.994, -5.721], [-6.022, -4.007, -5.7], [-9.991, -12.01, -5.716], [-5.987, -12.01, -5.717], [-10.005, -10.005, -4.164], [-2.001, -6.003, -4.164], [-6.003, -10.005, -4.164], [-6.003, -6.003, -4.164], [-6.003, -2.001, -4.164], [-2.001, -2.001, -4.164], [-8.004, -10.005, -2.616], [-8.004, -6.003, -2.616], [-4.002, -10.005, -2.616], [-4.002, -6.003, -2.616], [-4.002, -2.001, -2.616], [-8.004, -2.001, -2.616], [-8.004, -8.004, -1.308], [-8.004, -4.002, -1.308], [-4.002, -8.004, -1.308], [-4.002, -4.002, -1.308], [-8.004, -12.006, -1.308], [0.0, 0.0, -1.308], [-10.005, -8.004, 0.0], [-2.001, -4.002, 0.0], [-6.003, -8.004, 0.0], [-6.003, -4.002, 0.0], [-10.005, -12.006, 0.0], [-6.003, -12.006, 0.0], [-10.005, -10.005, 1.549], [-2.001, -6.003, 1.549], [-6.003, -10.005, 1.549], [-6.003, -6.003, 1.549], [-6.003, -2.001, 1.549], [-2.001, -2.001, 1.549], [-8.004, -10.005, 3.098], [-8.004, -6.003, 3.098], [-4.002, -10.005, 3.098], [-4.002, -6.003, 3.098], [-4.002, -2.001, 3.098], [-8.004, -2.001, 3.098], [-8.004, -8.004, 4.406], [-8.004, -4.002, 4.406], [-4.002, -8.004, 4.406], [-4.002, -4.002, 4.406], [-8.004, -12.006, 4.406], [0.0, 0.0, 4.406], [-10.018, -8.025, 5.725], [-1.983, -4.077, 5.713], [-5.997, -8.043, 5.758], [-5.999, -3.986, 5.74], [-10.02, -11.94, 5.682], [-5.995, -12.047, 5.688], [-1.859, -2.074, 7.201], [-5.98, -1.9, 7.213], [-10.636, -9.997, 7.27], [-9.92, -6.057, 7.304], [-5.903, -6.008, 7.286], [-5.637, -10.119, 7.318], [-8.288, -9.861, 8.481], [-7.937, -1.837, 8.865], [-3.916, -1.965, 8.675], [-7.93, -5.936, 8.921], [-3.876, -5.998, 8.95], [-7.368, -11.809, 9.43], [-6.86, -3.888, 9.926], [-7.368, -8.094, 9.923], [-4.957, -7.851, 10.044], [-5.008, -11.851, 10.016], [-3.722, -9.784, 10.366], [-4.39, -3.878, 9.967], [-9.253, -10.167, 10.944], [-8.23, -2.143, 11.54], [-8.392, -5.461, 11.611], [-2.336, -3.629, 11.538], [-3.483, -1.18, 11.963], [-9.943, -7.683, 12.105], [-6.07, -0.506, 11.978], [-3.603, -5.789, 12.203], [-6.003, -6.632, 12.093], [-6.898, -10.733, 12.254], [-4.175, -10.94, 12.583], [-7.656, -8.416, 12.938], [-7.306, -3.772, 13.28], [-9.186, -11.118, 13.795], [-4.67, -3.653, 13.981], [-4.964, -8.151, 13.836], [-1.323, -1.051, 13.919], [-9.274, -6.328, 14.103], [-1.936, -3.678, 14.264], [-6.545, -1.585, 14.417], [-6.484, -5.784, 14.649], [-10.424, -8.739, 14.687], [-6.499, -10.731, 14.868], [-3.74, -1.39, 15.247], [-3.62, -5.998, 15.386], [-11.722, -11.089, 15.534], [-7.764, -8.342, 15.784], [-7.731, -3.622, 15.945], [-1.16, -1.237, 16.617], [-9.054, -10.989, 16.598], [-4.977, -8.413, 16.596], [-9.059, -6.094, 16.814], [-4.906, -3.682, 16.814], [-6.376, -10.81, 17.618], [-10.253, -8.534, 17.589], [-6.309, -6.086, 17.557], [-2.251, -3.669, 17.283], [-6.445, -1.33, 17.293], [-7.585, -3.743, 18.603], [-3.7, -1.239, 18.458], [-11.68, -10.82, 18.45], [-7.568, -8.455, 18.622], [-3.62, -6.138, 18.553], [-1.003, -1.256, 19.328], [-8.98, -10.832, 19.415], [-4.873, -8.499, 19.522], [-8.878, -6.075, 19.708], [-4.986, -3.642, 19.797], [-6.124, -6.08, 20.487], [-2.283, -3.67, 20.094], [-6.36, -1.223, 20.081], [-6.25, -10.898, 20.413], [-10.142, -8.456, 20.532]]}, "structure_relaxed_in_r2scan": {"lattice_angstrom": [[-8.004, 0.0, 0.0], [-4.002, -12.006, 0.0], [-1.852, -2.412, 37.178]], "species": ["Zn", "Zn", "Zn", "Zn", "Zn", "Zr", "Zr", "Zr", "Zr", "Zn", "Zn", "P", "Zr", "Zn", "Zn", "Zr", "Zr", "Zr", "Zr", "Zr", "P", "P", "P", "P", "P", "P", "In", "In", "In", "In", "In", "In", "P", "P", "P", "P", "P", "P", "Ga", "Ga", "Ga", "Ga", "Ga", "Ga", "P", "P", "P", "P", "P", "P", "In", "In", "In", "In", "In", "In", "P", "P", "P", "P", "P", "P", "Ga", "Ga", "Ga", "Ga", "Ga", "Ga", "P", "P", "P", "P", "P", "P", "In", "In", "In", "In", "In", "In", "P", "P", "P", "P", "P", "P", "Ga", "Ga", "Ga", "Ga", "Ga", "Ga", "P", "P", "P", "P", "P", "P", "In", "In", "In", "In", "In", "In", "P", "P", "P", "P", "P", "Ga", "Ga", "Ga", "Ga", "Ga", "P", "Ga", "Zr", "Zr", "Zr", "P", "Zr", "P", "P", "Zr", "P", "P", "Zr", "Zr", "P", "Zn", "Zn", "Zn", "Zn", "Zn", "Zr", "Zr", "Zr", "Zr", "Zr", "Zn", "Zn", "Zn", "Zn", "Zn", "Zr", "Zr", "Zr", "Zr", "Zr", "Zn", "Zn", "Zn", "Zn", "Zn", "Zr", "Zr", "Zr", "Zr", "Zr", "Zn", "Zn", "Zn", "Zn", "Zn", "Zr", "Zr", "Zr", "Zr", "Zr"], "cartesian_positions_angstrom": [[-5.702, -6.028, -15.714], [-5.797, -1.024, -15.715], [-9.644, -8.602, -15.727], [-1.554, -3.508, -15.669], [-6.092, -11.223, -15.671], [-11.398, -10.738, -14.991], [-6.906, -8.452, -14.892], [-2.843, -6.16, -14.832], [-6.739, -3.523, -14.622], [-0.687, -1.347, -14.368], [-8.527, -10.831, -14.468], [-4.022, -3.913, -14.166], [-3.52, -1.404, -14.102], [-8.077, -6.086, -13.801], [-4.265, -8.4, -13.751], [-5.267, -5.79, -12.784], [-6.013, -10.742, -12.741], [-9.324, -8.881, -12.678], [-6.59, -0.561, -12.687], [-1.711, -3.846, -12.644], [-3.528, -10.231, -12.312], [-6.703, -8.033, -12.257], [-7.247, -4.249, -12.176], [-2.569, -6.534, -12.246], [-1.542, -1.278, -12.172], [-8.362, -11.545, -12.2], [-6.08, -1.684, -9.974], [-5.972, -5.977, -9.965], [-5.96, -10.178, -9.909], [-2.009, -5.507, -9.895], [-9.895, -9.528, -9.877], [-1.993, -2.508, -9.826], [-7.986, -6.032, -8.408], [-4.054, -2.015, -8.404], [-3.923, -9.988, -8.35], [-3.974, -6.008, -8.329], [-8.01, -2.025, -8.318], [-7.939, -10.033, -8.286], [-7.969, -8.024, -7.027], [-7.98, -4.033, -7.027], [-3.961, -8.017, -7.015], [-4.027, -4.003, -7.032], [-7.978, -12.035, -7.024], [0.016, 0.009, -7.03], [-9.968, -8.001, -5.709], [-2.002, -4.006, -5.73], [-5.973, -7.994, -5.718], [-6.002, -4.006, -5.706], [-9.988, -12.016, -5.721], [-5.983, -12.013, -5.713], [-10.005, -10.005, -4.164], [-2.001, -6.003, -4.164], [-6.003, -10.005, -4.164], [-6.003, -6.003, -4.164], [-6.003, -2.001, -4.164], [-2.001, -2.001, -4.164], [-8.004, -10.005, -2.616], [-8.004, -6.003, -2.616], [-4.002, -10.005, -2.616], [-4.002, -6.003, -2.616], [-4.002, -2.001, -2.616], [-8.004, -2.001, -2.616], [-8.004, -8.004, -1.308], [-8.004, -4.002, -1.308], [-4.002, -8.004, -1.308], [-4.002, -4.002, -1.308], [-8.004, -12.006, -1.308], [0.0, 0.0, -1.308], [-10.005, -8.004, 0.0], [-2.001, -4.002, 0.0], [-6.003, -8.004, 0.0], [-6.003, -4.002, 0.0], [-10.005, -12.006, 0.0], [-6.003, -12.006, 0.0], [-10.005, -10.005, 1.549], [-2.001, -6.003, 1.549], [-6.003, -10.005, 1.549], [-6.003, -6.003, 1.549], [-6.003, -2.001, 1.549], [-2.001, -2.001, 1.549], [-8.004, -10.005, 3.098], [-8.004, -6.003, 3.098], [-4.002, -10.005, 3.098], [-4.002, -6.003, 3.098], [-4.002, -2.001, 3.098], [-8.004, -2.001, 3.098], [-8.004, -8.004, 4.406], [-8.004, -4.002, 4.406], [-4.002, -8.004, 4.406], [-4.002, -4.002, 4.406], [-8.004, -12.006, 4.406], [0.0, 0.0, 4.406], [-10.008, -8.02, 5.725], [-1.987, -4.063, 5.72], [-6.006, -8.019, 5.746], [-5.998, -3.96, 5.738], [-10.018, -11.917, 5.685], [-5.997, -12.034, 5.703], [-1.877, -2.064, 7.226], [-5.951, -1.875, 7.218], [-10.603, -9.978, 7.296], [-9.937, -6.052, 7.306], [-5.911, -5.981, 7.267], [-5.539, -10.063, 7.279], [-8.235, -9.92, 8.544], [-7.922, -1.83, 8.842], [-3.921, -1.928, 8.732], [-7.937, -5.933, 8.923], [-3.91, -5.996, 8.909], [-7.205, -11.817, 9.485], [-6.878, -3.885, 9.89], [-7.35, -8.086, 9.891], [-4.927, -7.834, 10.054], [-4.831, -11.856, 9.962], [-3.725, -9.769, 10.499], [-4.408, -3.878, 9.981], [-9.274, -10.191, 10.956], [-8.261, -2.16, 11.582], [-8.425, -5.486, 11.625], [-2.353, -3.641, 11.57], [-3.498, -1.241, 12.188], [-10.011, -7.696, 12.142], [-6.048, -0.557, 11.944], [-3.642, -5.758, 12.268], [-6.037, -6.72, 12.07], [-6.928, -10.755, 12.272], [-4.178, -11.09, 12.648], [-7.728, -8.447, 12.978], [-7.243, -3.786, 13.243], [-9.194, -11.121, 13.777], [-4.653, -3.679, 14.07], [-5.011, -8.185, 13.787], [-1.279, -1.114, 14.045], [-9.3, -6.376, 14.11], [-1.862, -3.74, 14.253], [-6.516, -1.599, 14.376], [-6.512, -5.807, 14.578], [-10.482, -8.759, 14.654], [-6.532, -10.79, 14.877], [-3.716, -1.482, 15.308], [-3.66, -5.954, 15.401], [-11.728, -11.151, 15.573], [-7.793, -8.33, 15.792], [-7.679, -3.63, 15.947], [-1.145, -1.256, 16.72], [-9.042, -10.966, 16.607], [-5.01, -8.428, 16.553], [-9.098, -6.078, 16.812], [-4.937, -3.667, 16.988], [-6.377, -10.785, 17.665], [-10.298, -8.536, 17.571], [-6.345, -6.093, 17.485], [-2.291, -3.671, 17.273], [-6.428, -1.322, 17.258], [-7.654, -3.74, 18.626], [-3.665, -1.173, 18.526], [-11.696, -10.822, 18.48], [-7.632, -8.444, 18.609], [-3.656, -6.147, 18.556], [-0.996, -1.231, 19.443], [-9.003, -10.795, 19.441], [-4.946, -8.511, 19.478], [-8.956, -6.083, 19.694], [-5.038, -3.637, 19.911], [-6.186, -6.076, 20.39], [-2.36, -3.654, 20.126], [-6.324, -1.221, 20.039], [-6.295, -10.855, 20.483], [-10.259, -8.449, 20.512]]}}, {"contact_face": "(110)", "contact_strains_percent": [6.0, -3.2], "area_angstrom2": 80.1, "formula": "Ga19In20P45Zn26Zr31", "electron_barrier_eV": 0.93, "hole_barrier_eV": 0.81, "interface_energy_J_per_m2": -0.59, "rough_electron_barriers_at_the_semiconductors_upper_and_lower_faces_from_the_field_in_its_middle_eV": [0.73, 1.13], "k_mesh": [6, 2, 1], "largest_force_eV_per_angstrom": 0.057, "relaxation_settled": true, "thickest_mixed_layer_angstrom": 3.4, "contact_atoms": 57, "contact_atoms_over_3.6_angstrom_from_the_semiconductors": 25, "structure_from_the_learned_potential": {"lattice_angstrom": [[4.002, 4.002, 0.0], [-12.006, 8.004, 0.0], [2.047, 0.52, 37.279]], "species": ["Zn", "Zn", "Zr", "Zn", "Zr", "Zn", "Zn", "Zr", "Zr", "Zr", "P", "P", "P", "P", "Zr", "P", "Zr", "Zr", "Zr", "Zn", "Zn", "Zr", "In", "In", "In", "In", "In", "P", "P", "P", "P", "P", "Ga", "Ga", "Ga", "Ga", "Ga", "P", "P", "P", "P", "P", "In", "In", "In", "In", "In", "P", "P", "P", "P", "P", "Ga", "Ga", "Ga", "Ga", "Ga", "P", "P", "P", "P", "P", "In", "In", "In", "In", "In", "P", "P", "P", "P", "P", "Ga", "Ga", "Ga", "Ga", "Ga", "P", "P", "P", "P", "P", "In", "In", "In", "In", "In", "P", "P", "P", "P", "P", "Ga", "Ga", "Ga", "Ga", "Zn", "P", "P", "Zr", "Zr", "Zn", "Zr", "Zn", "P", "Zr", "Zn", "Zr", "P", "Zr", "P", "Zr", "Zr", "Zr", "Zr", "Zn", "Zn", "Zn", "Zr", "Zn", "Zn", "Zr", "Zn", "Zr", "Zn", "Zr", "Zn", "Zr", "Zn", "Zr", "Zn", "Zr", "Zn", "Zr", "Zn", "Zr", "Zn", "Zr", "Zn", "Zr", "Zn"], "cartesian_positions_angstrom": [[-10.012, 6.803, -15.536], [2.178, 3.292, -15.228], [-4.918, 8.064, -15.237], [-6.857, 6.016, -14.968], [-2.578, 2.176, -15.026], [-0.456, 4.05, -14.948], [-3.733, 5.091, -14.875], [0.423, 0.92, -14.804], [-1.737, 7.077, -14.7], [-8.197, 9.16, -14.808], [-6.712, 7.876, -13.208], [-3.289, 8.478, -13.06], [-0.647, 2.4, -13.027], [-0.244, 5.805, -12.961], [-9.235, 6.352, -12.928], [-7.863, 11.039, -12.878], [-4.853, 6.317, -12.54], [1.652, 3.969, -12.589], [-2.436, 4.083, -12.476], [-10.435, 8.965, -12.17], [-1.402, 7.633, -11.64], [-7.908, 9.058, -11.246], [-2.151, 2.066, -10.02], [-9.587, 6.35, -9.99], [-2.125, 5.582, -9.867], [-5.919, 6.124, -9.816], [1.792, 2.742, -9.88], [-7.945, 10.005, -8.609], [-0.11, 2.053, -8.378], [-0.085, 5.97, -8.329], [-7.892, 5.997, -8.208], [-3.991, 5.974, -8.192], [-7.978, 8.073, -7.056], [-4.041, 3.939, -6.992], [-3.982, 7.971, -6.934], [0.024, 0.029, -7.14], [-0.037, 4.005, -7.0], [-10.001, 8.014, -5.771], [-1.997, 8.002, -5.66], [-6.018, 8.031, -5.704], [2.032, 3.984, -5.756], [-2.026, 3.987, -5.689], [-6.003, 10.005, -4.164], [-2.001, 6.003, -4.164], [-6.003, 6.003, -4.164], [2.001, 2.001, -4.164], [-2.001, 2.001, -4.164], [-8.004, 6.003, -2.616], [0.0, 6.003, -2.616], [-4.002, 6.003, -2.616], [-8.004, 10.005, -2.616], [0.0, 2.001, -2.616], [-8.004, 8.004, -1.308], [-4.002, 4.002, -1.308], [-4.002, 8.004, -1.308], [0.0, 0.0, -1.308], [0.0, 4.002, -1.308], [-10.005, 8.004, 0.0], [-2.001, 8.004, 0.0], [-6.003, 8.004, 0.0], [2.001, 4.002, 0.0], [-2.001, 4.002, 0.0], [-6.003, 10.005, 1.549], [-2.001, 6.003, 1.549], [-6.003, 6.003, 1.549], [2.001, 2.001, 1.549], [-2.001, 2.001, 1.549], [-8.004, 6.003, 3.098], [0.0, 6.003, 3.098], [-4.002, 6.003, 3.098], [-8.004, 10.005, 3.098], [0.0, 2.001, 3.098], [-8.004, 8.004, 4.406], [-4.002, 4.002, 4.406], [-4.002, 8.004, 4.406], [0.0, 0.0, 4.406], [0.0, 4.002, 4.406], [-9.995, 7.944, 5.751], [-2.013, 8.006, 5.71], [-6.005, 8.035, 5.74], [2.026, 4.007, 5.7], [-2.02, 4.011, 5.681], [-10.06, 9.994, 7.218], [-6.022, 6.013, 7.232], [-2.027, 5.998, 7.238], [-1.957, 2.032, 7.23], [-6.053, 9.979, 7.394], [-0.001, 5.872, 8.701], [0.026, 2.089, 8.798], [-4.055, 6.025, 8.85], [-8.152, 9.951, 8.955], [-7.926, 5.991, 8.94], [-3.892, 3.89, 9.841], [0.427, 4.019, 10.225], [-8.668, 7.83, 10.374], [-3.999, 8.011, 10.291], [-0.587, 0.254, 10.103], [-1.98, 3.464, 11.176], [-1.776, 7.659, 11.248], [-7.063, 10.073, 11.299], [-6.112, 6.648, 11.443], [0.839, 0.691, 12.286], [2.076, 4.779, 12.651], [-1.535, 5.549, 12.707], [-9.197, 10.208, 12.753], [-8.655, 7.626, 13.126], [-0.336, 3.254, 12.868], [-3.738, 3.682, 13.018], [-5.99, 8.856, 13.285], [-3.375, 8.286, 13.201], [-4.852, 5.909, 13.52], [-7.486, 10.503, 14.757], [1.115, 2.005, 14.763], [-6.246, 7.16, 15.295], [-0.056, 5.175, 15.14], [-1.843, 2.959, 15.07], [-4.603, 9.587, 15.432], [-5.379, 4.171, 15.39], [-3.055, 5.965, 15.358], [2.692, 4.476, 15.539], [-9.05, 8.126, 15.861], [-9.326, 10.351, 17.557], [-11.297, 8.271, 17.17], [-6.329, 9.421, 17.636], [-7.914, 7.048, 17.773], [-0.48, 2.894, 17.6], [1.36, 5.045, 17.631], [-3.594, 3.687, 17.504], [-1.51, 5.666, 17.683], [-7.046, 4.344, 17.658], [-4.875, 6.238, 17.56], [-9.868, 7.8, 19.674], [-7.828, 9.721, 20.087], [-6.114, 7.057, 19.854], [-4.492, 9.321, 19.897], [-0.948, 0.563, 19.81], [1.156, 2.506, 20.007], [-0.025, 5.277, 20.072], [-2.16, 3.38, 20.004], [-3.165, 6.09, 19.987], [-5.095, 4.054, 19.892]]}, "structure_relaxed_in_r2scan": {"lattice_angstrom": [[4.002, 4.002, 0.0], [-12.006, 8.004, 0.0], [2.11, 0.404, 37.3]], "species": ["Zn", "Zn", "Zr", "Zn", "Zr", "Zn", "Zn", "Zr", "Zr", "Zr", "P", "P", "P", "P", "Zr", "P", "Zr", "Zr", "Zr", "Zn", "Zn", "Zr", "In", "In", "In", "In", "In", "P", "P", "P", "P", "P", "Ga", "Ga", "Ga", "Ga", "Ga", "P", "P", "P", "P", "P", "In", "In", "In", "In", "In", "P", "P", "P", "P", "P", "Ga", "Ga", "Ga", "Ga", "Ga", "P", "P", "P", "P", "P", "In", "In", "In", "In", "In", "P", "P", "P", "P", "P", "Ga", "Ga", "Ga", "Ga", "Ga", "P", "P", "P", "P", "P", "In", "In", "In", "In", "In", "P", "P", "P", "P", "P", "Ga", "Ga", "Ga", "Ga", "Zn", "P", "P", "Zr", "Zr", "Zn", "Zr", "Zn", "P", "Zr", "Zn", "Zr", "P", "Zr", "P", "Zr", "Zr", "Zr", "Zr", "Zn", "Zn", "Zn", "Zr", "Zn", "Zn", "Zr", "Zn", "Zr", "Zn", "Zr", "Zn", "Zr", "Zn", "Zr", "Zn", "Zr", "Zn", "Zr", "Zn", "Zr", "Zn", "Zr", "Zn", "Zr", "Zn"], "cartesian_positions_angstrom": [[-10.023, 6.848, -15.538], [2.049, 3.35, -15.271], [-5.022, 8.072, -15.268], [-6.87, 5.942, -15.021], [-2.63, 2.211, -15.007], [-0.481, 4.048, -15.025], [-3.792, 5.111, -14.898], [0.376, 0.847, -14.71], [-1.765, 7.086, -14.686], [-8.294, 9.346, -14.683], [-6.763, 7.933, -13.254], [-3.341, 8.483, -13.087], [-0.706, 2.469, -13.09], [-0.273, 5.831, -12.938], [-9.269, 6.372, -12.942], [-7.864, 11.099, -12.663], [-4.918, 6.344, -12.581], [1.578, 3.9, -12.627], [-2.551, 4.09, -12.478], [-10.321, 8.998, -12.209], [-1.497, 7.621, -11.671], [-7.802, 9.002, -11.184], [-2.119, 2.002, -10.04], [-9.504, 6.356, -10.008], [-2.104, 5.572, -9.865], [-5.934, 6.168, -9.845], [1.841, 2.686, -9.885], [-7.92, 10.014, -8.586], [-0.09, 2.047, -8.382], [-0.057, 5.958, -8.338], [-7.867, 5.974, -8.193], [-3.995, 5.958, -8.213], [-7.962, 8.06, -7.055], [-4.029, 3.932, -6.998], [-3.974, 7.942, -6.938], [0.035, 0.029, -7.125], [-0.022, 3.997, -7.002], [-9.989, 8.014, -5.763], [-1.989, 7.996, -5.661], [-6.003, 8.024, -5.698], [2.037, 3.987, -5.749], [-2.016, 3.99, -5.69], [-6.003, 10.005, -4.164], [-2.001, 6.003, -4.164], [-6.003, 6.003, -4.164], [2.001, 2.001, -4.164], [-2.001, 2.001, -4.164], [-8.004, 6.003, -2.616], [0.0, 6.003, -2.616], [-4.002, 6.003, -2.616], [-8.004, 10.005, -2.616], [0.0, 2.001, -2.616], [-8.004, 8.004, -1.308], [-4.002, 4.002, -1.308], [-4.002, 8.004, -1.308], [0.0, 0.0, -1.308], [0.0, 4.002, -1.308], [-10.005, 8.004, 0.0], [-2.001, 8.004, 0.0], [-6.003, 8.004, 0.0], [2.001, 4.002, 0.0], [-2.001, 4.002, 0.0], [-6.003, 10.005, 1.549], [-2.001, 6.003, 1.549], [-6.003, 6.003, 1.549], [2.001, 2.001, 1.549], [-2.001, 2.001, 1.549], [-8.004, 6.003, 3.098], [0.0, 6.003, 3.098], [-4.002, 6.003, 3.098], [-8.004, 10.005, 3.098], [0.0, 2.001, 3.098], [-8.004, 8.004, 4.406], [-4.002, 4.002, 4.406], [-4.002, 8.004, 4.406], [0.0, 0.0, 4.406], [0.0, 4.002, 4.406], [-10.002, 7.954, 5.761], [-2.012, 8.002, 5.707], [-6.005, 8.024, 5.734], [2.02, 4.004, 5.703], [-2.02, 4.001, 5.677], [-10.065, 10.0, 7.243], [-6.034, 6.002, 7.237], [-2.042, 5.985, 7.225], [-1.973, 2.024, 7.236], [-6.06, 9.965, 7.387], [-0.025, 5.88, 8.703], [0.002, 2.132, 8.805], [-4.051, 6.019, 8.827], [-8.134, 9.979, 8.952], [-7.948, 6.012, 8.941], [-3.957, 3.897, 9.839], [0.403, 4.044, 10.257], [-8.584, 7.908, 10.338], [-4.09, 8.015, 10.261], [-0.373, 0.24, 10.09], [-2.066, 3.442, 11.218], [-1.854, 7.678, 11.254], [-6.894, 10.108, 11.282], [-6.174, 6.661, 11.51], [0.832, 0.692, 12.359], [2.05, 4.779, 12.632], [-1.558, 5.527, 12.663], [-9.152, 10.216, 12.722], [-8.644, 7.633, 13.134], [-0.352, 3.237, 12.858], [-3.807, 3.668, 13.062], [-5.998, 8.892, 13.307], [-3.395, 8.316, 13.224], [-4.816, 5.948, 13.54], [-7.453, 10.512, 14.774], [1.174, 2.122, 14.8], [-6.216, 7.216, 15.287], [-0.052, 5.171, 15.08], [-1.865, 2.977, 15.06], [-4.578, 9.628, 15.491], [-5.418, 4.254, 15.434], [-3.019, 5.967, 15.378], [2.745, 4.522, 15.526], [-8.984, 8.164, 15.863], [-9.3, 10.371, 17.535], [-11.228, 8.273, 17.143], [-6.364, 9.457, 17.654], [-7.874, 7.007, 17.786], [-0.47, 2.854, 17.566], [1.347, 5.004, 17.576], [-3.611, 3.631, 17.461], [-1.5, 5.587, 17.696], [-7.179, 4.238, 17.64], [-4.982, 6.099, 17.574], [-9.847, 7.823, 19.723], [-7.873, 9.782, 20.17], [-6.007, 7.21, 19.897], [-4.364, 9.429, 19.892], [-0.914, 0.58, 19.741], [1.226, 2.501, 20.072], [0.029, 5.304, 20.061], [-2.108, 3.398, 19.984], [-3.171, 6.071, 19.947], [-5.112, 4.075, 19.846]]}}, {"contact_face": "(100)", "contact_strains_percent": [-4.8, -4.8], "area_angstrom2": 80.1, "formula": "Ga20In20P47Zn32Zr39", "electron_barrier_eV": 0.73, "hole_barrier_eV": 1.0, "interface_energy_J_per_m2": -0.35, "rough_electron_barriers_at_the_semiconductors_upper_and_lower_faces_from_the_field_in_its_middle_eV": [0.51, 0.95], "k_mesh": [4, 4, 1], "largest_force_eV_per_angstrom": 0.055, "relaxation_settled": true, "thickest_mixed_layer_angstrom": 2.6, "contact_atoms": 71, "contact_atoms_over_3.6_angstrom_from_the_semiconductors": 40, "structure_from_the_learned_potential": {"lattice_angstrom": [[4.002, 8.004, 0.0], [-8.004, 4.002, 0.0], [-2.121, -0.62, 40.876]], "species": ["Zn", "Zn", "Zn", "Zn", "Zn", "Zn", "Zn", "Zn", "P", "Zr", "Zr", "Zr", "Zr", "Zr", "Zr", "Zr", "P", "P", "P", "P", "P", "P", "In", "In", "In", "In", "In", "P", "P", "P", "P", "P", "Ga", "Ga", "Ga", "Ga", "Ga", "P", "P", "P", "P", "P", "In", "In", "In", "In", "In", "P", "P", "P", "P", "P", "Ga", "Ga", "Ga", "Ga", "Ga", "P", "P", "P", "P", "P", "In", "In", "In", "In", "In", "P", "P", "P", "P", "P", "Ga", "Ga", "Ga", "Ga", "Ga", "P", "P", "P", "P", "P", "In", "In", "In", "In", "In", "P", "P", "P", "P", "P", "Ga", "Ga", "Zr", "Ga", "Ga", "Ga", "P", "P", "Zr", "P", "P", "Zr", "Zr", "Zr", "P", "Zr", "Zr", "Zr", "Zn", "Zn", "Zn", "Zn", "Zn", "Zn", "Zn", "Zn", "Zr", "Zr", "Zr", "Zr", "Zr", "Zr", "Zr", "Zr", "Zn", "Zn", "Zn", "Zn", "Zn", "Zn", "Zn", "Zn", "Zr", "Zr", "Zr", "Zr", "Zr", "Zr", "Zr", "Zr", "Zn", "Zn", "Zn", "Zn", "Zn", "Zn", "Zn", "Zn", "Zr", "Zr", "Zr", "Zr", "Zr", "Zr", "Zr", "Zr"], "cartesian_positions_angstrom": [[-1.348, 7.14, -15.184], [2.412, 5.23, -15.144], [1.598, 8.266, -15.126], [-2.36, 10.425, -15.048], [-4.56, 5.808, -15.015], [-0.512, 4.197, -14.996], [0.538, 1.058, -14.996], [-3.577, 3.188, -14.97], [-3.486, 8.183, -14.174], [0.633, 6.436, -13.36], [-6.174, 7.189, -13.196], [-1.739, 2.164, -13.031], [-2.519, 5.807, -12.976], [-1.106, 8.933, -12.948], [-4.337, 10.562, -12.939], [-5.261, 3.98, -12.686], [0.44, 1.012, -12.562], [-0.376, 4.322, -12.54], [1.34, 8.082, -11.518], [-4.846, 8.383, -11.314], [-3.08, 3.816, -11.309], [-2.686, 7.85, -11.142], [-5.833, 5.679, -10.134], [-1.915, 10.332, -10.126], [2.09, 6.14, -9.763], [-2.122, 5.784, -9.738], [-2.067, 1.964, -9.741], [0.12, 2.002, -8.478], [-0.007, 5.957, -8.371], [-3.853, 10.123, -8.329], [-0.11, 9.988, -8.291], [-4.106, 5.982, -8.232], [-4.024, 3.98, -6.966], [-3.99, 8.059, -7.05], [0.036, 0.062, -7.023], [0.039, 3.957, -7.06], [-0.029, 7.99, -7.024], [-6.012, 4.009, -5.676], [2.014, 4.012, -5.732], [2.004, 8.009, -5.744], [-1.97, 3.989, -5.737], [-2.01, 7.994, -5.716], [-2.001, 10.005, -4.164], [-6.003, 6.003, -4.164], [2.001, 6.003, -4.164], [-2.001, 2.001, -4.164], [-2.001, 6.003, -4.164], [0.0, 10.005, -2.616], [-4.002, 6.003, -2.616], [-4.002, 10.005, -2.616], [0.0, 2.001, -2.616], [0.0, 6.003, -2.616], [-4.002, 4.002, -1.308], [-4.002, 8.004, -1.308], [0.0, 0.0, -1.308], [0.0, 4.002, -1.308], [0.0, 8.004, -1.308], [-6.003, 4.002, 0.0], [2.001, 4.002, 0.0], [2.001, 8.004, 0.0], [-2.001, 4.002, 0.0], [-2.001, 8.004, 0.0], [-2.001, 10.005, 1.549], [-6.003, 6.003, 1.549], [2.001, 6.003, 1.549], [-2.001, 2.001, 1.549], [-2.001, 6.003, 1.549], [0.0, 10.005, 3.098], [-4.002, 6.003, 3.098], [-4.002, 10.005, 3.098], [0.0, 2.001, 3.098], [0.0, 6.003, 3.098], [-4.002, 4.002, 4.406], [-4.002, 8.004, 4.406], [0.0, 0.0, 4.406], [0.0, 4.002, 4.406], [0.0, 8.004, 4.406], [-6.026, 3.965, 5.656], [1.979, 4.069, 5.748], [2.002, 8.009, 5.784], [-1.968, 3.99, 5.744], [-1.985, 7.949, 5.677], [-6.096, 5.977, 7.135], [-2.1, 9.944, 7.153], [-1.857, 6.004, 7.28], [-1.95, 2.025, 7.355], [2.013, 6.046, 7.413], [-4.022, 6.0, 8.562], [-0.135, 10.051, 8.745], [-3.934, 9.961, 8.919], [0.098, 1.977, 8.997], [-0.011, 6.03, 9.099], [-3.808, 4.105, 9.949], [-4.462, 7.87, 9.937], [-6.559, 3.864, 10.189], [0.195, 8.182, 10.167], [0.834, 3.868, 10.321], [2.752, 8.459, 10.797], [-2.079, 3.534, 11.369], [-3.198, 6.847, 11.728], [-0.661, 5.87, 11.915], [-1.558, 10.406, 12.229], [-6.552, 5.633, 12.205], [0.767, 9.133, 12.69], [-5.548, 7.985, 12.632], [-4.165, 4.62, 12.737], [1.731, 6.559, 12.732], [-3.822, 11.509, 13.047], [-0.618, 2.772, 13.265], [-2.396, 8.384, 13.514], [-6.361, 5.527, 14.73], [0.591, 4.827, 14.705], [-0.169, 7.336, 14.696], [-5.432, 2.772, 14.747], [-3.832, 6.494, 14.919], [-2.761, 3.431, 14.904], [-4.714, 9.538, 14.902], [-1.66, 0.482, 14.94], [-4.588, 4.536, 16.762], [0.351, 9.464, 16.627], [-0.572, 2.547, 16.566], [-3.537, 11.555, 16.568], [-2.6, 8.548, 16.658], [-1.576, 5.56, 16.419], [1.447, 6.54, 16.922], [-5.652, 7.567, 16.668], [-3.511, 6.545, 18.461], [-2.505, 3.567, 18.436], [0.274, 4.504, 18.47], [-6.671, 5.536, 18.471], [-1.646, 10.523, 18.484], [-0.701, 7.481, 18.48], [2.504, 8.626, 18.473], [-4.488, 9.551, 18.506], [-4.595, 4.547, 20.274], [0.413, 9.539, 20.188], [-0.59, 2.543, 20.356], [-3.599, 11.544, 20.314], [-2.594, 8.533, 20.363], [-1.596, 5.536, 20.338], [1.408, 6.536, 20.313], [-5.599, 7.546, 20.214], [-3.667, 6.551, 22.133], [-2.64, 3.502, 22.11], [0.468, 4.51, 22.133], [-6.549, 5.587, 22.125], [-1.523, 10.54, 22.099], [-0.549, 7.614, 22.113], [2.337, 8.573, 22.105], [-4.636, 9.471, 22.129], [-4.597, 4.502, 23.966], [0.429, 9.591, 23.997], [-0.618, 2.516, 23.971], [-3.617, 11.539, 23.839], [-2.553, 8.576, 23.955], [-1.592, 5.542, 23.88], [1.395, 6.564, 23.932], [-5.609, 7.52, 24.063]]}, "structure_relaxed_in_r2scan": {"lattice_angstrom": [[4.002, 8.004, 0.0], [-8.004, 4.002, 0.0], [-2.073, -0.658, 40.901]], "species": ["Zn", "Zn", "Zn", "Zn", "Zn", "Zn", "Zn", "Zn", "P", "Zr", "Zr", "Zr", "Zr", "Zr", "Zr", "Zr", "P", "P", "P", "P", "P", "P", "In", "In", "In", "In", "In", "P", "P", "P", "P", "P", "Ga", "Ga", "Ga", "Ga", "Ga", "P", "P", "P", "P", "P", "In", "In", "In", "In", "In", "P", "P", "P", "P", "P", "Ga", "Ga", "Ga", "Ga", "Ga", "P", "P", "P", "P", "P", "In", "In", "In", "In", "In", "P", "P", "P", "P", "P", "Ga", "Ga", "Ga", "Ga", "Ga", "P", "P", "P", "P", "P", "In", "In", "In", "In", "In", "P", "P", "P", "P", "P", "Ga", "Ga", "Zr", "Ga", "Ga", "Ga", "P", "P", "Zr", "P", "P", "Zr", "Zr", "Zr", "P", "Zr", "Zr", "Zr", "Zn", "Zn", "Zn", "Zn", "Zn", "Zn", "Zn", "Zn", "Zr", "Zr", "Zr", "Zr", "Zr", "Zr", "Zr", "Zr", "Zn", "Zn", "Zn", "Zn", "Zn", "Zn", "Zn", "Zn", "Zr", "Zr", "Zr", "Zr", "Zr", "Zr", "Zr", "Zr", "Zn", "Zn", "Zn", "Zn", "Zn", "Zn", "Zn", "Zn", "Zr", "Zr", "Zr", "Zr", "Zr", "Zr", "Zr", "Zr"], "cartesian_positions_angstrom": [[-1.447, 7.156, -15.224], [2.39, 5.2, -15.18], [1.515, 8.368, -15.138], [-2.379, 10.44, -15.065], [-4.595, 5.856, -15.042], [-0.569, 4.183, -14.996], [0.504, 1.119, -14.992], [-3.61, 3.233, -14.949], [-3.552, 8.163, -14.148], [0.615, 6.457, -13.5], [-6.171, 7.254, -13.155], [-1.764, 2.158, -12.989], [-2.562, 5.821, -12.988], [-1.162, 8.918, -12.989], [-4.364, 10.563, -13.01], [-5.239, 3.971, -12.649], [0.45, 1.019, -12.601], [-0.405, 4.384, -12.562], [1.388, 7.976, -11.568], [-4.789, 8.47, -11.33], [-3.079, 3.835, -11.27], [-2.667, 7.838, -11.136], [-5.814, 5.637, -10.121], [-1.927, 10.346, -10.122], [2.109, 6.185, -9.743], [-2.124, 5.764, -9.724], [-2.043, 1.932, -9.782], [0.124, 1.992, -8.473], [-0.001, 5.941, -8.363], [-3.835, 10.112, -8.302], [-0.084, 9.962, -8.307], [-4.102, 5.984, -8.208], [-4.006, 3.959, -6.975], [-3.989, 8.057, -7.035], [0.038, 0.062, -7.017], [0.032, 3.946, -7.062], [-0.026, 7.974, -7.026], [-5.999, 4.007, -5.672], [2.009, 4.01, -5.723], [2.005, 8.006, -5.734], [-1.969, 3.988, -5.724], [-2.004, 7.995, -5.703], [-2.001, 10.005, -4.164], [-6.003, 6.003, -4.164], [2.001, 6.003, -4.164], [-2.001, 2.001, -4.164], [-2.001, 6.003, -4.164], [0.0, 10.005, -2.616], [-4.002, 6.003, -2.616], [-4.002, 10.005, -2.616], [0.0, 2.001, -2.616], [0.0, 6.003, -2.616], [-4.002, 4.002, -1.308], [-4.002, 8.004, -1.308], [0.0, 0.0, -1.308], [0.0, 4.002, -1.308], [0.0, 8.004, -1.308], [-6.003, 4.002, 0.0], [2.001, 4.002, 0.0], [2.001, 8.004, 0.0], [-2.001, 4.002, 0.0], [-2.001, 8.004, 0.0], [-2.001, 10.005, 1.549], [-6.003, 6.003, 1.549], [2.001, 6.003, 1.549], [-2.001, 2.001, 1.549], [-2.001, 6.003, 1.549], [0.0, 10.005, 3.098], [-4.002, 6.003, 3.098], [-4.002, 10.005, 3.098], [0.0, 2.001, 3.098], [0.0, 6.003, 3.098], [-4.002, 4.002, 4.406], [-4.002, 8.004, 4.406], [0.0, 0.0, 4.406], [0.0, 4.002, 4.406], [0.0, 8.004, 4.406], [-6.027, 3.957, 5.662], [1.986, 4.072, 5.75], [2.009, 8.012, 5.777], [-1.976, 3.99, 5.734], [-1.988, 7.963, 5.678], [-6.102, 5.973, 7.138], [-2.089, 9.946, 7.19], [-1.889, 6.003, 7.269], [-1.96, 2.028, 7.353], [2.043, 6.056, 7.42], [-4.038, 5.964, 8.579], [-0.109, 10.046, 8.763], [-3.915, 9.984, 8.964], [0.079, 2.021, 9.005], [-0.01, 6.023, 9.024], [-3.79, 4.077, 9.986], [-4.455, 7.854, 9.92], [-6.503, 3.972, 10.122], [0.265, 8.121, 10.131], [0.784, 3.977, 10.292], [2.813, 8.427, 10.754], [-2.078, 3.6, 11.428], [-3.198, 6.921, 11.785], [-0.638, 5.954, 12.012], [-1.542, 10.411, 12.219], [-6.507, 5.664, 12.205], [0.796, 9.154, 12.635], [-5.574, 8.063, 12.574], [-4.172, 4.622, 12.769], [1.766, 6.616, 12.722], [-3.802, 11.534, 13.007], [-0.578, 2.804, 13.266], [-2.432, 8.448, 13.602], [-6.336, 5.528, 14.712], [0.641, 4.91, 14.645], [-0.166, 7.38, 14.656], [-5.391, 2.789, 14.718], [-3.794, 6.469, 14.96], [-2.752, 3.431, 14.928], [-4.776, 9.606, 14.862], [-1.702, 0.382, 14.91], [-4.601, 4.521, 16.767], [0.304, 9.439, 16.577], [-0.573, 2.521, 16.559], [-3.542, 11.534, 16.537], [-2.604, 8.54, 16.731], [-1.532, 5.559, 16.37], [1.418, 6.542, 16.951], [-5.684, 7.594, 16.586], [-3.532, 6.513, 18.434], [-2.5, 3.562, 18.416], [0.258, 4.473, 18.446], [-6.671, 5.522, 18.454], [-1.659, 10.546, 18.487], [-0.717, 7.462, 18.469], [2.523, 8.627, 18.463], [-4.498, 9.564, 18.485], [-4.595, 4.546, 20.313], [0.415, 9.515, 20.146], [-0.584, 2.543, 20.385], [-3.619, 11.535, 20.294], [-2.612, 8.522, 20.375], [-1.599, 5.536, 20.289], [1.394, 6.518, 20.34], [-5.596, 7.553, 20.161], [-3.686, 6.557, 22.148], [-2.638, 3.487, 22.097], [0.483, 4.504, 22.15], [-6.532, 5.614, 22.124], [-1.51, 10.507, 22.079], [-0.551, 7.614, 22.124], [2.297, 8.55, 22.106], [-4.665, 9.46, 22.15], [-4.62, 4.467, 23.961], [0.442, 9.603, 23.981], [-0.623, 2.482, 23.97], [-3.633, 11.542, 23.807], [-2.551, 8.589, 23.976], [-1.611, 5.516, 23.856], [1.367, 6.578, 23.994], [-5.599, 7.527, 24.066]]}}], "notes_on_the_results": {"notes": ["in cells 1, 2, 3 and 4 the two interfaces together are rich in the semiconductor's anions, as the search could choose among a face's endings and add atoms; a real contact with fewer to draw on could have another barrier", "in all of its cells the two crystals have mixed, so the interface isn't abrupt: the barrier there is that of the mixed layer found, and not of the contact's own crystal and face, and the interface energy includes the heat of that reaction, as far as this thin cell and short search let it go", "the search could add or remove atoms at the chemical potentials given, as if from a reservoir, and the interface energy includes what that gained; had the two crystals been their only source, with pure elements left over or the alloy's proportions shifted, the same cells would give −0.12 J/m², or less if those elements reacted in turn", "along (001) this ordered alloy is a stack of pure planes, and the search tried only three of each face's four endings, so which parent compound's layer meets the contact, and a surplus of up to a plane, may come from that limit or from only a slight preference"]}, "run_times": ["structure search with the learned potential PET-MAD, 5 runs (141 to 173 atoms): 632 to 1,079 s each on 16 vCPUs (AMD EPYC).", "r²SCAN relaxation in our DFT code, 4 runs (141 to 169 atoms): 156 to 449 s each on 16 vCPUs (AMD EPYC).", "r²SCAN single point in our DFT code (166 atoms): 698 s on 16 vCPUs (AMD EPYC).", "r²SCAN single point in our DFT code, 2 runs (141 to 169 atoms): 134 to 143 s each on 16 vCPUs (AMD EPYC).", "r²SCAN single point in our DFT code (158 atoms): 302 s on 60 vCPUs (Intel Xeon)."]}